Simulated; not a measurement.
{"formula": "CoPa2S6", "space_group": "P2_1/c", "property": "magnetic ground state among collinear orders", "method": {"name": "r²SCAN", "program": "dft", "known_error": "On insulators without a U in our tests, it told rightly whether a magnet has a net moment or is an antiferromagnet in 124 of 135, missed measured ordered moments by 0.4 μB on average, and gave an order to 9 of 22 that really have none. Its competing phases and elements may have used any of our builds. Put on one zero, their energies agreed within 0.13 meV per atom in nine of ten, but about one magnetic run in fifty ended in another state."}, "notes": ["The moments are spins alone, and a site's is that within a sphere whose radius is about 0.4 of its atom's shortest bond.", "The values with spin–orbit coupling rest on a further run, with no atom moved and the spins started along c. All the others leave it out.", "Few compounds of Pa have been made, so a missing competing phase is likelier than usual."], "caution": "Some of these results are doubtful; see the notes after them.", "values": {"magnetic_order": "ferromagnetic", "kind_of_order_is_decided_in_this_method": true, "net_moment_μB_per_formula_unit": 1.0, "magnetisation_T": 0.066, "site_moments_μB": {"Co": 0.92, "Pa": 0.07}, "with_spin_orbit": {"sizes_of_spin_moments_μB": {"Co": 0.91}, "net_spin_moment_μB_per_formula_unit": 0.99}, "without_it_on_the_same_k_points": {"sizes_of_spin_moments_μB": {"Co": 0.92}, "net_spin_moment_μB_per_formula_unit": 1.0}, "list_of_orders": [{"order": "parallel spins", "energy_meV_per_magnetic_atom": 0}, {"order": "spins opposed in half of the Co–Co pairs at 5.93 Å, half at 6.23 Å and none at 7.01 Å", "energy_meV_per_magnetic_atom": 3.0}, {"order": "spins opposed in all of the Co–Co pairs at 5.93 Å, none at 6.23 Å and none at 7.01 Å", "energy_meV_per_magnetic_atom": 3.8}, {"order": "spins opposed in none of the Co–Co pairs at 5.93 Å, half at 6.23 Å and all at 7.01 Å", "energy_meV_per_magnetic_atom": 4.1}]}, "structure": {"cell": {"a": 5.93, "b": 7.01, "c": 10.291, "beta": 124.49}, "sites": [["Co", "2a", 0, 0, 0], ["Pa", "4e", 0.191, 0.1288, 0.7456], ["S", "4e", 0.0961, 0.18, 0.4403], ["S", "4e", 0.2768, 0.6625, 0.4475], ["S", "4e", 0.3803, 0.029, 0.2485]], "relaxed_in": "r²SCAN", "starting_structure": "a calculated one from the Alexandria database"}, "ground_state": {"method": "r²SCAN", "program": "dft", "energy_above_hull_meV_per_atom": 0}, "notes_on_the_results": {"notes": ["By their coarse meshes of k-points, the list's energies can be several meV off.", "This is the lowest state found from 15 collinear starts. The list's distances and energies, per Co, are from rougher runs with fewer k-points, on the structure relaxed from parallel spins. With the full k-points, and relaxed only where that promised a gain, the best other state of short period (spins opposed in all of the pairs at 5.93 Å, none at 6.23 Å and none at 7.01 Å) lies 3.7 meV per Co higher. An order that turns over less often, as with two layers up and two down, or unevenly, as with one spin in four, lies closer to parallel spins, at +2.9 meV per Co with the full k-points, but isn't counted as the best other state. The list leaves out further states, from +4.2 up.", "Without a U, the gap in r²SCAN of a compound with moments on an open d shell can be several times too narrow."]}}